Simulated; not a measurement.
{"formula": "La4AuTeSe2", "space_group": "P2/m", "property": "electric field gradients and quadrupole couplings", "method": {"name": "r²SCAN+rVV10", "program": "dft", "known_error": "In our tests on 74 crystals, none a known magnet or with a U, 83 quadrupole couplings lay typically 10% from the measured ones, but small ones can be far off, and in four salts with nearly degenerate d orbitals Fe's Mössbauer splittings were mostly 1.6 to 3 times too large."}, "notes": ["The gradients are for atoms at rest. Vzz is the tensor's principal value of largest size. A coupling is the size of eQVzz/h, for the isotope's tabulated quadrupole moment Q (Stone, IAEA, INDC(NDS)-0833, 2021). A site's number counts its element's sites in the structure's order. The gradients are calculated with harder PAW data than usual, which can change the gradients at elements other than Au by about a tenth.", "Spin–orbit coupling is left out, which can move the gradients at and beside Au and Te. In our tests it moved some heavy elements' by next to nothing, and Bi's in Bi₂Se₃ by over half.", "The gradients are those of the magnetic state, whose order, uneven filling of the orbitals or slight distortion can give a site a gradient or an asymmetry that the structure's symmetry forbids. Where it makes a site's atoms differ, the largest is given. An NQR line leaves out the hyperfine field of that order, which would split it."], "caution": "Some of these results are doubtful; see the notes after them.", "values": {"sites": {"La1": {"Vzz_1e21_V_per_m2": -2.3, "asymmetry": 0.47, "isotope": "139La", "quadrupole_coupling_size_MHz": 11.5, "highest_NQR_line_MHz": 2.4}, "La2": {"Vzz_1e21_V_per_m2": 1.67, "asymmetry": 0.91, "isotope": "139La", "quadrupole_coupling_size_MHz": 8.34, "highest_NQR_line_MHz": 1.63}, "Te": {"Vzz_1e21_V_per_m2": 2.61, "asymmetry": 0.3}, "Se1": {"Vzz_1e21_V_per_m2": 1.75, "asymmetry": 0.86}, "Se2": {"Vzz_1e21_V_per_m2": -1.96, "asymmetry": 0.06}}}, "structure": {"cell": {"a": 7.682, "b": 4.314, "c": 7.67, "beta": 108.92}, "sites": [["La", "2m", 0.2398, 0, 0.7347], ["La", "2n", 0.241, 0.5, 0.2515], ["Au", "1a", 0, 0, 0], ["Te", "1e", 0.5, 0.5, 0], ["Se", "1f", 0, 0.5, 0.5], ["Se", "1g", 0.5, 0, 0.5]], "relaxed_in": "r²SCAN+rVV10", "starting_structure": "a calculated one from the Alexandria database"}, "ground_state": {"method": "r²SCAN+rVV10", "program": "dft", "energy_above_hull_meV_per_atom": 45, "magnetic_order": "ferromagnetic", "kind_of_order_is_decided_in_this_method": false}, "notes_on_the_results": {"notes": ["By Löwdin's projections, Au's d orbitals hold 9.56 electrons, and dxy + dx²−y² − (dxz + dyz)/2 − dz² is −0.01, with z along the axis of Vzz. These counts move charge from anions to cations, so they compare only between sites with like neighbours, and to about 0.03 electron. A positive imbalance makes Vzz more positive, but uneven p orbitals, which aren't counted, often outweigh it.", "At La1, La2, Te, Se1 and Se2, a coarser mesh of k-points may change the gradient by up to a quarter, or by 0.04 × 10²¹ V/m² where it is small.", "Where the asymmetry is near 1, Vzz's sign and axis say little.", "The remaining notes are on the crystal's structure and ground state.", "DFT often gives a metal weak moments that the real one lacks, so this one's may not be real."]}, "run_times": {"this_property": ["r²SCAN+rVV10 single point with electric field gradients, 2 runs (8 atoms, spin-polarised, 800 eV cutoff): 10 min (784 k-points) and 15 min (1,620 k-points) on 16 vCPUs (AMD EPYC).", "r²SCAN+rVV10 single point (8 atoms, 384 k-points, spin-polarised): 69 s on 16 vCPUs (AMD EPYC).", "Together these used 7.0 vCPU-hours."]}}